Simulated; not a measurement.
{"formula": "PdGe", "space_group": "Pnma", "property": "vacancy", "of": {"defect": "Ge vacancy", "charge": 0}, "method": {"name": "r²SCAN supercell, relaxed in a fixed cell", "program": "dft", "known_error": "In 25 pure metals the vacancy's energy was 0.3 eV from the measured one on average and up to 1.1 eV off; no alloy or metallic compound was checked, and of magnetic compounds only two oxides, whose O vacancies were 0.3 and 0.9 eV too high."}, "notes": ["It is in a supercell of 64 atoms that repeats every 11.1 Å.", "In the compound the chemical potential of Ge is at most its element's, and wherever it is lower, the vacancy costs less by as much."], "structure": {"cell": {"a": 5.764, "b": 3.572, "c": 6.27}, "sites": [["Pd", "4c", 0.0032, 0.25, 0.191], ["Ge", "4c", 0.1853, 0.25, 0.5786]], "relaxed_in": "r²SCAN", "starting_structure": "a measured one from the Crystallography Open Database"}, "values": {"formation_energy_with_its_atom_put_in_its_element_eV": 1.07, "the_same_with_no_atom_moved_eV": 1.31, "element_as": "Ge (space group Fd-3m)", "change_of_net_moment_muB": 0.0}, "ground_state": {"method": "r²SCAN", "program": "dft", "energy_above_hull_meV_per_atom": 0, "magnetic_order": "none"}, "notes_on_the_results": {"notes": ["Relaxing moves the nearest atoms: 6 Pd by 0.02 Å outwards on average; 2 Ge by 0.12 Å inwards on average.", "The final run's finer k-points raised the vacancy's energy by 0.12 eV, which is included. A learned potential (PET-OMat) gave DFT its first guess, and found no other low minimum by pushing the atoms around this vacancy."]}, "run_times": {"this_property": ["The learned potential PET-OMat, relaxations of a supercell with a vacancy (63 atoms, 1 defect position): 34 s on 16 vCPUs (AMD EPYC).", "r²SCAN relaxation in a fixed cell, 2 runs (16 k-points, 4 steps): 70 s (63 atoms) and 71 s (64 atoms) on 16 vCPUs (AMD EPYC).", "r²SCAN single point, 5 runs: from 13 s (8 atoms, 1,152 k-points) to 5.0 min (63 atoms, 144 k-points) on 16 vCPUs (AMD EPYC), summing to 9.3 min.", "r²SCAN single point (8 atoms, 128 k-points): 8 s on 4 vCPUs (AMD EPYC).", "Together these used 3.3 vCPU-hours.", "Its runs, timed or not, include those on the perfect crystal, but not any shared ones behind its element's energy."]}}